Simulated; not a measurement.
{"series": "MoCl5* → MoCl4* + Cl* on Mo₃Si(110)", "what_changes": "the layer that covers the face", "about": "These values are gathered from the members' own records, and the series may have further members that aren't given here. A pair of members is compared in the methods that have both. The methods disagree on it if two put it in opposite orders, each by more than any stated margin, and it's otherwise too close to tell if one is within that margin. Signs are counted likewise. A percentage is null where the mean size is within the margin. Agreement between methods doesn't show that they're right.", "quantities": [{"quantity": "the top above the free molecule, in eV", "methods_and_checks": ["Plane-wave PAW DFT. rev-vdW-DF2 made the structures and vibrations, from starts that learned potentials proposed, and r²SCAN+rVV10, optB88-vdW and RPBE are single points on those structures. optB88-vdW is close kin to rev-vdW-DF2, so their agreement shows little. RPBE has no dispersion, so it binds large fragments too weakly, to the slab and to each other. A star marks what is adsorbed. Energies are electronic, with no zero-point energy unless they say so. PET-MAD ran with D3 dispersion. A covered cell keeps its whole layer, and no barrier to getting through that is counted. Against 15 barriers of small molecules on Ru, Rh, Ir and NiAl, derived from measurements (three are those of functionals that match molecular beams, one of them RPBE), the mean absolute error was 0.41 eV (46% of the mean size) in rev-vdW-DF2, 0.50 (55%) in r²SCAN+rVV10, 0.35 (39%) in optB88-vdW and 0.16 (18%) in RPBE. On average rev-vdW-DF2 put the 7 from the gas 0.56 eV (77%) too low, the 5 splittings on the surface 0.29 eV (31%) too low and the 3 recombinations 0.28 eV (22%) too high. In rev-vdW-DF2, 29 differences between them of over 0.2 eV (0.87 on average) were 58% off, and 86% had the right sign. So rev-vdW-DF2 missed our pass mark (0.2 eV and 25%, with differences under 50% off and 85% right in sign). RPBE met it. Trends between faces are barely tested. No measured case had a halogen, a precursor or a large ligand, or was on Mo or a silicide. That check is of clean faces. Among spectators only two values were checked, water's binding among O on Ru and CO's barrier to burning among O on Rh (with 0.44 of a layer, against the measured 0.5), and the mean absolute error was 0.18 eV (20% of the mean size) in rev-vdW-DF2, 0.33 (37%) in r²SCAN+rVV10, 0.18 (21%) in optB88-vdW and 0.27 (30%) in RPBE. These are too few for a pass."], "members": [{"member": "none", "rev-vdW-DF2": -3.53, "r²SCAN+rVV10": -3.54, "optB88-vdW": -3.5, "RPBE": -1.74}, {"member": "N(CH3)2*, 4 in the cell, or 3.0 a nm²", "note": "Its own record lists doubts. ", "rev-vdW-DF2": -2.95, "r²SCAN+rVV10": -3.2, "optB88-vdW": -3.01, "RPBE": -0.32}, {"member": "I*, 7 in the cell, or 5.2 a nm²", "note": "Its own record lists doubts.", "rev-vdW-DF2": -1.3, "r²SCAN+rVV10": -1.6, "optB88-vdW": -1.48, "RPBE": 0.06}, {"member": "CH3*, 8 in the cell, or 5.9 a nm²", "note": "Its own record lists doubts. ", "rev-vdW-DF2": -1.93, "r²SCAN+rVV10": -2.23, "optB88-vdW": -1.84, "RPBE": 1.35}, {"member": "Cl*, 10 in the cell, or 7.4 a nm²", "note": "Its own record lists doubts. ", "rev-vdW-DF2": -0.13, "r²SCAN+rVV10": -0.06, "optB88-vdW": 0.15, "RPBE": 3.29}, {"member": "Si*, 12 in the cell, or 8.9 a nm²", "note": "Its own record lists doubts.", "rev-vdW-DF2": -2.46, "r²SCAN+rVV10": -2.59, "optB88-vdW": -2.51, "RPBE": -0.89}, {"member": "H*, 20 in the cell, or 14.8 a nm²", "note": "Its own record lists doubts. ", "rev-vdW-DF2": -2.85, "r²SCAN+rVV10": -3.36, "optB88-vdW": -2.65, "RPBE": -1.05}, {"member": "Mo*, 24 in the cell, or 17.7 a nm²", "note": "Its own record lists doubts.", "rev-vdW-DF2": -8.06, "r²SCAN+rVV10": -8.67, "optB88-vdW": -7.94, "RPBE": -5.93}], "agreement": {"margin": 0.05, "all methods but RPBE": {"on_each_member's_sign": {"agree": 7, "disagree": 1}, "on_each_pair's_order": {"agree": 27, "disagree": 1}}, "all methods": {"on_each_member's_sign": {"agree": 5, "disagree": 3}, "on_each_pair's_order": {"agree": 25, "disagree": 3}}, "r²SCAN+rVV10 against rev-vdW-DF2": {"on_each_member's_sign": {"agree": 8, "disagree": 0}, "on_each_pair's_order": {"agree": 27, "disagree": 1}, "mean_difference": -0.255, "mean_absolute_difference_as_percent_of_the_mean_size": 9.4, "mean_absolute_difference_in_changes_between_members_as_percent_of_their_mean_size": 11.2}, "optB88-vdW against rev-vdW-DF2": {"on_each_member's_sign": {"agree": 7, "disagree": 1}, "on_each_pair's_order": {"agree": 28, "disagree": 0}, "mean_difference": 0.0538, "mean_absolute_difference_as_percent_of_the_mean_size": 4.4, "mean_absolute_difference_in_changes_between_members_as_percent_of_their_mean_size": 7.3}, "RPBE against rev-vdW-DF2": {"on_each_member's_sign": {"agree": 5, "disagree": 3}, "on_each_pair's_order": {"agree": 25, "disagree": 3}, "mean_difference": 2.25, "mean_absolute_difference_as_percent_of_the_mean_size": 77.5, "mean_absolute_difference_in_changes_between_members_as_percent_of_their_mean_size": 36.8}}}]}